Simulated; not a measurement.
{"formula": "MnSe2O5", "space_group": "C2/c", "property": "shifts of the vibrations at Γ with pressure", "method": {"name": "harmonic modes at Γ, from force constants by displacements in r²SCAN+U, in cells with 2% less and more volume, with the shape and atoms relaxed, in the same magnetic order", "program": "The DFT code, with our own scripts for the modes and their slopes", "known_error": "We haven't tested a magnet's slopes against measurement, but in 14 insulators without moments, half of 62 measured slopes, all under 10 cm⁻¹ per GPa, were met within 0.4."}, "notes": ["A Grüneisen parameter is −d ln ν/d ln V, and a slope is that times the frequency over the bulk modulus, both at zero pressure and 0 K.", "Under 50 cm⁻¹ neither a Grüneisen parameter nor a slope counts as a value, since a small error in the forces can change them much.", "In our tests, two codes' Grüneisen parameters differed by up to 0.15 for lines above 170 cm⁻¹, and mostly by up to 0.4 for those from 90 to 150, and none under 90 was compared. For a line near 90 cm⁻¹ that pressure softens fast, they were −5.9 and −4.4.", "Polar modes are taken at their transverse frequencies.", "The cell's angles change too, so the axes' changes needn't add up to the volume's.", "The remaining notes are on the crystal's structure and ground state.", "In our tests on oxides of divalent Mn or Ni, the gap in r²SCAN with a U was mostly too narrow, by up to 1.8 eV.", "r²SCAN+U can choose the wrong magnetic order, or give one to a crystal that really has none."], "structure": {"cell": {"a": 8.039, "b": 10.951, "c": 5.881, "beta": 118.28}, "sites": [["Mn", "4e", 0, 0.0815, 0.25], ["Se", "8f", 0.1492, 0.3577, 0.1217], ["O", "4e", 0, 0.4203, 0.25], ["O", "8f", 0.154, 0.0663, 0.6712], ["O", "8f", 0.1901, 0.2146, 0.2282]], "relaxed_in": "r²SCAN+U (U = 1.7 eV on Mn)", "starting_structure": "a calculated one from the Materials Project"}, "values": {"highest_mode_slope_cm-1_per_GPa": 0.6, "highest_mode_gruneisen_parameter": 0.03, "least_gruneisen_parameter_of_modes_from_50_cm-1": -0.05, "modes": [{"frequency_cm-1": 45, "symmetry": "Bu", "allowed_in": "infrared", "gruneisen_parameter": null, "slope_cm-1_per_GPa": null, "kinetic_energy_and_motion": "O 76%; bends Se₂O₅ groups"}, {"frequency_cm-1": 64, "symmetry": "Bg", "allowed_in": "Raman", "gruneisen_parameter": 4.3, "slope_cm-1_per_GPa": 7.3, "kinetic_energy_and_motion": "O 62%, Se 37%; bends Se₂O₅ groups"}, {"frequency_cm-1": 79, "symmetry": "Bg", "allowed_in": "Raman", "gruneisen_parameter": 0.5, "slope_cm-1_per_GPa": 1.1, "kinetic_energy_and_motion": "Se 43%, O 35%, Mn 22%; shifts Se₂O₅ groups"}, {"frequency_cm-1": 92, "symmetry": "Au", "allowed_in": "infrared", "gruneisen_parameter": 0.2, "slope_cm-1_per_GPa": 0.5, "kinetic_energy_and_motion": "O 58%, Se 37%"}, {"frequency_cm-1": 94, "symmetry": "Bu", "allowed_in": "infrared", "gruneisen_parameter": 0.6, "slope_cm-1_per_GPa": 1.4, "kinetic_energy_and_motion": "Se 60%, O 22%, Mn 17%; turns Se₂O₅ groups"}, {"frequency_cm-1": 99, "symmetry": "Ag", "allowed_in": "Raman", "gruneisen_parameter": 1.1, "slope_cm-1_per_GPa": 2.9, "kinetic_energy_and_motion": "Se 52%, Mn 29%, O 19%; shifts Se₂O₅ groups"}, {"frequency_cm-1": 107, "symmetry": "Bg", "allowed_in": "Raman", "gruneisen_parameter": 0.2, "slope_cm-1_per_GPa": 0.6, "kinetic_energy_and_motion": "O 38%, Se 32%, Mn 30%"}, {"frequency_cm-1": 128, "symmetry": "Bg", "allowed_in": "Raman", "gruneisen_parameter": 0.6, "slope_cm-1_per_GPa": 1.9, "kinetic_energy_and_motion": "Se 49%, O 37%; shifts Se₂O₅ groups"}, {"frequency_cm-1": 134, "symmetry": "Au", "allowed_in": "infrared", "gruneisen_parameter": 0.3, "slope_cm-1_per_GPa": 1.0, "kinetic_energy_and_motion": "O 50%, Mn 26%, Se 24%; bends Se₂O₅ groups"}, {"frequency_cm-1": 137, "symmetry": "Ag", "allowed_in": "Raman", "gruneisen_parameter": 1.6, "slope_cm-1_per_GPa": 5.7, "kinetic_energy_and_motion": "Se 65%, O 31%; turns Se₂O₅ groups"}, {"frequency_cm-1": 143, "symmetry": "Bg", "allowed_in": "Raman", "gruneisen_parameter": 0.4, "slope_cm-1_per_GPa": 1.5, "kinetic_energy_and_motion": "Se 41%, O 30%, Mn 29%; turns Se₂O₅ groups"}, {"frequency_cm-1": 152, "symmetry": "Bu", "allowed_in": "infrared", "gruneisen_parameter": 0.3, "slope_cm-1_per_GPa": 1.3, "kinetic_energy_and_motion": "O 61%, Mn 35%"}, {"frequency_cm-1": 159, "symmetry": "Ag", "allowed_in": "Raman", "gruneisen_parameter": 1.0, "slope_cm-1_per_GPa": 4.1, "kinetic_energy_and_motion": "O 53%, Se 33%; bends Se₂O₅ groups"}, {"frequency_cm-1": 195, "symmetry": "Au", "allowed_in": "infrared", "gruneisen_parameter": 0.6, "slope_cm-1_per_GPa": 3.1, "kinetic_energy_and_motion": "Se 53%, O 44%; bends Se₂O₅ groups"}, {"frequency_cm-1": 199, "symmetry": "Ag", "allowed_in": "Raman", "gruneisen_parameter": 0.89, "slope_cm-1_per_GPa": 4.7, "kinetic_energy_and_motion": "O 46%, Mn 34%, Se 21%"}, {"frequency_cm-1": 210, "symmetry": "Bu", "allowed_in": "infrared", "gruneisen_parameter": 1.02, "slope_cm-1_per_GPa": 5.7, "kinetic_energy_and_motion": "Mn 60%, Se 25%"}, {"frequency_cm-1": 226, "symmetry": "Bg", "allowed_in": "Raman", "gruneisen_parameter": 0.72, "slope_cm-1_per_GPa": 4.3, "kinetic_energy_and_motion": "O 65%, Mn 22%"}, {"frequency_cm-1": 229, "symmetry": "Bg", "allowed_in": "Raman", "gruneisen_parameter": 1.16, "slope_cm-1_per_GPa": 7.0, "kinetic_energy_and_motion": "Mn 65%, Se 17%, O 17%; stretches Mn–O"}, {"frequency_cm-1": 232, "symmetry": "Au", "allowed_in": "infrared", "gruneisen_parameter": 0.64, "slope_cm-1_per_GPa": 3.9, "kinetic_energy_and_motion": "O 49%, Mn 42%; stretches Mn–O"}, {"frequency_cm-1": 234, "symmetry": "Bu", "allowed_in": "infrared", "gruneisen_parameter": 0.65, "slope_cm-1_per_GPa": 4.1, "kinetic_energy_and_motion": "O 86%; bends Se₂O₅ groups"}, {"frequency_cm-1": 243, "symmetry": "Ag", "allowed_in": "Raman", "gruneisen_parameter": 0.41, "slope_cm-1_per_GPa": 2.7, "kinetic_energy_and_motion": "O 94%; bends Se₂O₅ groups"}, {"frequency_cm-1": 248, "symmetry": "Bu", "allowed_in": "infrared", "gruneisen_parameter": 0.96, "slope_cm-1_per_GPa": 6.3, "kinetic_energy_and_motion": "O 62%, Mn 21%, Se 17%; stretches Mn–O"}, {"frequency_cm-1": 266, "symmetry": "Bg", "allowed_in": "Raman", "gruneisen_parameter": 1.22, "slope_cm-1_per_GPa": 8.6, "kinetic_energy_and_motion": "O 81%; bends Se₂O₅ groups"}, {"frequency_cm-1": 277, "symmetry": "Ag", "allowed_in": "Raman", "gruneisen_parameter": 0.82, "slope_cm-1_per_GPa": 6.0, "kinetic_energy_and_motion": "O 53%, Se 30%, Mn 17%; bends Se₂O₅ groups"}, {"frequency_cm-1": 288, "symmetry": "Au", "allowed_in": "infrared", "gruneisen_parameter": 0.86, "slope_cm-1_per_GPa": 6.5, "kinetic_energy_and_motion": "O 64%, Se 32%; bends Se₂O₅ groups"}, {"frequency_cm-1": 323, "symmetry": "Bu", "allowed_in": "infrared", "gruneisen_parameter": 0.37, "slope_cm-1_per_GPa": 3.2, "kinetic_energy_and_motion": "O 79%; bends Se₂O₅ groups"}, {"frequency_cm-1": 341, "symmetry": "Bg", "allowed_in": "Raman", "gruneisen_parameter": 0.69, "slope_cm-1_per_GPa": 6.3, "kinetic_energy_and_motion": "O 84%; bends Se₂O₅ groups"}, {"frequency_cm-1": 371, "symmetry": "Ag", "allowed_in": "Raman", "gruneisen_parameter": 0.37, "slope_cm-1_per_GPa": 3.6, "kinetic_energy_and_motion": "O 70%, Se 29%; bends Se₂O₅ groups"}, {"frequency_cm-1": 371, "symmetry": "Au", "allowed_in": "infrared", "gruneisen_parameter": 0.17, "slope_cm-1_per_GPa": 1.7, "kinetic_energy_and_motion": "O 69%, Se 31%; bends Se₂O₅ groups"}, {"frequency_cm-1": 410, "symmetry": "Bu", "allowed_in": "infrared", "gruneisen_parameter": 0.33, "slope_cm-1_per_GPa": 3.6, "kinetic_energy_and_motion": "O 86%; bends Se₂O₅ groups"}, {"frequency_cm-1": 420, "symmetry": "Ag", "allowed_in": "Raman", "gruneisen_parameter": 0.24, "slope_cm-1_per_GPa": 2.7, "kinetic_energy_and_motion": "O 77%, Se 23%; bends Se₂O₅ groups"}, {"frequency_cm-1": 431, "symmetry": "Au", "allowed_in": "infrared", "gruneisen_parameter": 0.1, "slope_cm-1_per_GPa": 1.1, "kinetic_energy_and_motion": "O 84%, Se 16%; stretches Se–O symmetrically"}, {"frequency_cm-1": 436, "symmetry": "Bg", "allowed_in": "Raman", "gruneisen_parameter": 0.39, "slope_cm-1_per_GPa": 4.6, "kinetic_energy_and_motion": "O 91%; bends Se₂O₅ groups"}, {"frequency_cm-1": 440, "symmetry": "Ag", "allowed_in": "Raman", "gruneisen_parameter": 0.06, "slope_cm-1_per_GPa": 0.7, "kinetic_energy_and_motion": "O 88%; stretches Se–O symmetrically"}, {"frequency_cm-1": 464, "symmetry": "Au", "allowed_in": "infrared", "gruneisen_parameter": 0.39, "slope_cm-1_per_GPa": 4.8, "kinetic_energy_and_motion": "O 88%; bends Se₂O₅ groups"}, {"frequency_cm-1": 525, "symmetry": "Bu", "allowed_in": "infrared", "gruneisen_parameter": 0.34, "slope_cm-1_per_GPa": 4.8, "kinetic_energy_and_motion": "O 90%; stretches Se–O antisymmetrically"}, {"frequency_cm-1": 562, "symmetry": "Bg", "allowed_in": "Raman", "gruneisen_parameter": 0.44, "slope_cm-1_per_GPa": 6.6, "kinetic_energy_and_motion": "O 88%; stretches Se–O antisymmetrically"}, {"frequency_cm-1": 748, "symmetry": "Au", "allowed_in": "infrared", "gruneisen_parameter": 0.33, "slope_cm-1_per_GPa": 6.5, "kinetic_energy_and_motion": "O 81%, Se 19%; stretches Se–O antisymmetrically"}, {"frequency_cm-1": 749, "symmetry": "Bu", "allowed_in": "infrared", "gruneisen_parameter": 0.32, "slope_cm-1_per_GPa": 6.4, "kinetic_energy_and_motion": "O 81%, Se 19%; stretches Se–O antisymmetrically"}, {"frequency_cm-1": 780, "symmetry": "Ag", "allowed_in": "Raman", "gruneisen_parameter": 0.19, "slope_cm-1_per_GPa": 3.9, "kinetic_energy_and_motion": "O 81%, Se 19%; stretches Se–O antisymmetrically"}, {"frequency_cm-1": 785, "symmetry": "Bg", "allowed_in": "Raman", "gruneisen_parameter": 0.22, "slope_cm-1_per_GPa": 4.5, "kinetic_energy_and_motion": "O 83%, Se 17%; stretches Se–O antisymmetrically"}, {"frequency_cm-1": 838, "symmetry": "Bg", "allowed_in": "Raman", "gruneisen_parameter": -0.05, "slope_cm-1_per_GPa": -1.1, "kinetic_energy_and_motion": "O 88%; stretches Se–O"}, {"frequency_cm-1": 842, "symmetry": "Bu", "allowed_in": "infrared", "gruneisen_parameter": -0.04, "slope_cm-1_per_GPa": -1.0, "kinetic_energy_and_motion": "O 88%; stretches Se–O"}, {"frequency_cm-1": 858, "symmetry": "Au", "allowed_in": "infrared", "gruneisen_parameter": -0.03, "slope_cm-1_per_GPa": -0.7, "kinetic_energy_and_motion": "O 86%; stretches Se–O"}, {"frequency_cm-1": 860, "symmetry": "Ag", "allowed_in": "Raman", "gruneisen_parameter": 0.03, "slope_cm-1_per_GPa": 0.6, "kinetic_energy_and_motion": "O 88%; stretches Se–O symmetrically"}], "bulk_modulus_GPa": 38, "percent_change_of_axes_for_1_percent_of_volume": {"a": 0.2, "b": 0.09, "c": 0.58}}, "ground_state": {"method": "r²SCAN+U", "program": "dft", "energy_above_hull_meV_per_atom": 0, "magnetic_order": "antiferromagnetic"}, "notes_on_the_results": {"notes": ["A separate calculation of its harmonic spectrum, by frozen waves, found no imaginary mode at its own wavevectors."]}, "run_times": {"this_property": ["r²SCAN+U relaxation in a fixed cell, 9 runs (32 atoms, 90 k-points, spin-polarised): from 31 s (1 step) to 99 s (6 steps) on 16 vCPUs (AMD EPYC), summing to 9.1 min.", "r²SCAN+U finite-difference Γ-point phonons with their ground state, 3 runs (32 atoms, 40 k-points, spin-polarised): 9.7 to 11 min each on 16 vCPUs (AMD EPYC), summing to 31 min.", "Together these used 11 vCPU-hours."]}}